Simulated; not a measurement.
{"formula": "TaMnFeCo", "space_group": "F-43m", "property": "magnetic moments under pressure", "method": {"name": "r²SCAN, from cells of slightly less and more volume with the shape and atoms relaxed, at 0 K", "program": "dft", "known_error": "In our tests of r²SCAN on three strongly magnetic metals, the net moment's fall with pressure was within 12% of the measured one in two of them, but three times too small in YFe₂, and in 29 crystals whose d ln m/d ln V was 1 or more, another meta-GGA found no magnetic order in half, and typically differed by a factor of two in the rest."}, "notes": ["The values leave out spin–orbit coupling.", "The remaining notes are on the crystal's structure and ground state.", "r²SCAN puts the magnetic metals Cr, Fe and Co too low in energy beside many of their compounds, so one that has been made can seem unstable, most of all where that element is among its competing phases.", "r²SCAN can give a metal moments that are too large, or that the real one lacks, and can choose the wrong order."], "structure": {"cell": {"a": 5.915}, "sites": [["Ta", "4a", 0, 0, 0], ["Mn", "4b", 0.5, 0.5, 0.5], ["Fe", "4c", 0.25, 0.25, 0.25], ["Co", "4d", 0.75, 0.75, 0.75]], "relaxed_in": "r²SCAN", "starting_structure": "a calculated one from the Alexandria database"}, "values": {"log_moment_slope_with_log_volume": 0.93, "hydrostatic_bulk_modulus_GPa": 207}, "ground_state": {"method": "r²SCAN", "program": "dft", "energy_above_hull_meV_per_atom": 72, "magnetic_order": "ferromagnetic"}, "notes_on_the_results": {"notes": ["With 2% less and more volume (steps of 0.02 in ln V), and the shape and atoms relaxed, in the same magnetic order, the pressure changes by +4.34 and −3.95 GPa, which is a bulk modulus of 207 GPa.", "The integral of the spin density's size, which is 1.73 μB per atom, changes by −1.81% when squeezed and by +1.91% when stretched, so d ln m/d ln V is 0.93. The net moment changes by −0.007 and +0.008 μB per formula unit."]}, "run_times": {"this_property": ["r²SCAN relaxation in a fixed cell, 3 runs (4 atoms, 16×16×16 k-mesh, spin-polarised, 1 step): 18 to 28 s each on 16 vCPUs (Intel Xeon), summing to 67 s."]}}